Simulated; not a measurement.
{"formula": "NaCuMgS2", "space_group": "P2/c", "property": "Bader charges", "method": {"name": "r²SCAN, with Bader's analysis of the density", "program": "our DFT code", "known_error": "In our tests on over 100 crystals, our DFT code's and VASP's mean charges of an element differed by 0.01 e in the median, and by about 0.3 e at most, in perchlorates, where our DFT code's match a calculation with all the electrons."}, "notes": ["A Bader charge is not an oxidation state: in a salt it's usually smaller, and in an alloy it also counts how the atoms share the space.", "Our own script averages the atoms' charges, and gives any maximum of the density on a bond between two like atoms of a non-metal or metalloid to those atoms.", "The remaining notes are on the crystal's structure and ground state.", "r²SCAN puts Cu's and Ag's filled d levels too high, so such a compound's gap is typically 0.6 to 1.1 eV too narrow, and can close."], "values": {"mean_charges_e": {"Na": 0.88, "Cu": 0.21, "Mg": 1.67, "S": -1.38}, "mean_basin_volumes_Å3": {"Na": 10.4, "Cu": 19.2, "Mg": 6.0, "S": 35.2}}, "structure": {"cell": {"a": 6.426, "b": 5.074, "c": 6.603, "beta": 100.19}, "sites": [["Na", "2e", 0, 0.3412, 0.25], ["Cu", "2b", 0.5, 0.5, 0], ["Mg", "2f", 0.5, 0.994, 0.25], ["S", "4g", 0.2574, 0.2102, 0.9607]], "relaxed_in": "r²SCAN", "starting_structure": "a calculated one from the Alexandria database"}, "ground_state": {"method": "r²SCAN", "program": "our DFT code", "energy_above_hull_meV_per_atom": 73, "magnetic_order": "none"}, "run_times": {"this_property": ["Our DFT code, r²SCAN single point with Bader charges (10 atoms, 168 k-points): 25 s on 4 vCPUs (Intel Xeon)."]}}